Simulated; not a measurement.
{"formula": "Pr2Te4O11", "space_group": "C2/c", "property": "relaxed structure and ground state", "method": {"name": "r²SCAN+D3", "program": "our DFT code", "in_general": "The crystal is relaxed with density functional theory in our DFT code, a plane-wave PAW code, using r²SCAN+D3, with spin. That is r²SCAN, a meta-GGA functional, with the D3(BJ) correction for dispersion forces. DFT starts from a learned potential's guess (PET-MAD or PET-OMat) where that lies near the starting structure, and from the starting structure too where the guess goes far. A few collinear magnetic orders are tried wherever a moment survives, and the relaxation keeps the starting symmetry unless such an order lowers it. All this is at 0 K, for perfectly ordered crystals, without zero-point energy, spin–orbit coupling or a Hubbard U. D3 adds an attraction between pairs of atoms, whose strength goes by their elements and their numbers of neighbours. It is used with Becke–Johnson damping and without its three-body term. D4 has one, but its pair terms differ too, since they depend on charges and have other fitted numbers. In the binding between layers, chains or molecules, that difference outweighed the triples in about half of 38 crystals that we compared. For some elements the pairs' strength can change abruptly with the number of neighbours, which put steps of up to 75 meV per atom in the energies of their measured crystals as we scaled the cells. Such steps turned up with Cr, Mn, Fe, Co, Ni, Ge, Mo, Tc, Ru, Pd, In, Sn, W, Re, Tl and Pb, though seldom with some of them.", "caveats": ["Holding 4f in the core leaves false steps in formation energy. Beyond La's own error against measurement, our sesquioxides in plain r²SCAN are bound too weakly by 0.4 eV for each Pr, 0.25 for Nd and 0.1 for Sm, and too strongly by up to 0.1 for Tb to Er and 0.2 for Tm.", "The steps are smaller in alloys. The energy above competing phases mostly cancels these steps. A frozen 4f shell overstates the lanthanides' contraction. In our r²SCAN tests against measured cells, insulators' volumes were typically 2% too large with Pr or Nd and 1 to 2% too small with Dy to Tm, against 0.5% too large with Y, La or Lu.", "Pr's filled 4f level can really lie above the anions' bands, and narrow the gap greatly. Pr₂O₃'s measured optical gap is 3.9 eV (quoted by Boust et al., arXiv:2110.00400), while in our test HSE06 gave 5.3 with that shell frozen.", "Our PAW files hold the 4f electrons of Pr in the core, as those of a trivalent ion, so its 4f moments and levels are left out unless a method treats that shell by name."]}, "notes": ["Pr is calculated as trivalent, with its 4f electrons held in the core, so their moment and levels are left out. Its PAW file is pslibrary's, regenerated by Quantum ESPRESSO 7.5's atomic code with an added f projector that was set by agreement with VASP."], "structure": {"cell": {"a": 12.702, "b": 5.249, "c": 16.334, "beta": 105.98}, "sites": [["Pr", "8f", 0.118, 0.2433, 0.0374], ["Te", "8f", 0.1203, 0.2283, 0.7031], ["Te", "8f", 0.1295, 0.22, 0.3708], ["O", "4e", 0, 0.6475, 0.25], ["O", "8f", 0.0263, 0.0967, 0.6014], ["O", "8f", 0.0731, 0.3753, 0.4529], ["O", "8f", 0.147, 0.4457, 0.1733], ["O", "8f", 0.2067, 0.0402, 0.9408], ["O", "8f", 0.25, 0.4309, 0.3708]], "relaxed_in": "r²SCAN+D3", "starting_structure": "a measured one from the Crystallography Open Database", "before_relaxation": {"space_group": "C2/c", "cell": {"a": 12.688, "b": 5.236, "c": 16.292, "beta": 106.05}, "sites": [["Pr", "8f", 0.1189, 0.2442, 0.0376], ["Te", "8f", 0.1198, 0.2296, 0.703], ["Te", "8f", 0.1295, 0.2224, 0.3714], ["O", "4e", 0, 0.6458, 0.25], ["O", "8f", 0.0266, 0.0948, 0.6014], ["O", "8f", 0.0724, 0.3795, 0.4528], ["O", "8f", 0.1476, 0.4453, 0.1727], ["O", "8f", 0.2068, 0.0394, 0.9422], ["O", "8f", 0.2495, 0.4336, 0.3703]]}}, "values": {"volume_Å3_per_atom": 15.4, "density_g_per_cm3": 6.14, "formation_energy_eV_per_atom": -1.985, "band_gap_eV": 3.81, "least_direct_gap_eV": 3.99, "magnetic_order_without_4f_moments": "none"}, "measured": ["Measured at an unlisted temperature: a = 12.688 Å, b = 5.236 Å, c = 16.292 Å and β = 106.05° (Ijjaali et al., Journal of Alloys and Compounds 354, 115, 2003; COD 1531569). The relaxed volume is 0.7% larger. In the measured cell, the relaxed fractional coordinates put every atom within 0.03 Å of its measured place."], "notes_on_the_results": {"notes": ["Relaxed Pr₂Te₄O₁₁: space group C2/c, 34 atoms in the primitive cell, 15.40 Å³ per atom, 6.14 g/cm³", "Neighbours: Pr has 8 O at 2.40 to 2.61 Å [1 more O at 3.51 Å]. Te1 has 4 O (3 at 1.84 to 2.00 and 1 at 2.44 Å) [TeO₃ trigonal pyramid]. Te2 has 3 O (1 at 1.87, 1 at 1.88 and 1 at 1.89 Å) [TeO₃ trigonal pyramid]. O1 has 2 Te at 2.00 Å (142° apart). O2, O3 and O5 have 1 Te at 1.87 to 1.89 Å and 2 Pr at 2.41 to 2.61 Å. O4 has 1 Te at 1.84 Å and 1 Pr at 2.40 Å. O6 has 2 Te at 1.89 and 2.44 Å and 1 Pr at 2.52 Å. The shortest Pr–Pr distance is 3.87 Å.", "Formation energy: −1.985 eV per atom, from double hcp Pr (space group P6_3/mmc), trigonal Te (space group P3_121) and O₂ molecules.", "Holding 4f in the core leaves false steps in formation energy. Beyond La's own error against measurement, our sesquioxides in plain r²SCAN are bound too weakly by 0.4 eV for each Pr, 0.25 for Nd and 0.1 for Sm, and too strongly by up to 0.1 for Tb to Er and 0.2 for Tm. Gd's and Lu's, with 4f in the valence, are 0.15 and 0.2 too weak on that scale. The steps are smaller in alloys. The energy above competing phases mostly cancels these steps. A frozen 4f shell overstates the lanthanides' contraction. In our r²SCAN tests against measured cells, insulators' volumes were typically 2% too large with Pr or Nd and 1 to 2% too small with Dy to Tm, against 0.5% too large with Y, La or Lu. Pr's filled 4f level can really lie above the anions' bands, and narrow the gap greatly. Pr₂O₃'s measured optical gap is 3.9 eV (quoted by Boust et al., arXiv:2110.00400), while in our test HSE06 gave 5.3 with that shell frozen.", "Magnetism: no moments survive from a start with parallel spins. Pr's 4f moment is left out, since its 4f electrons are held in the core.", "Band gap (r²SCAN+D3): 3.81 eV, indirect, from Γ to a point near k = (0, 0.4, 0). The least direct gap is 3.99 eV, at a point near k = (1, 0.34, 0). Here k is in the reciprocal axes of the conventional cell."]}, "run_times": {"this_calculation": ["The learned potential PET-OMat, first guess at the structure, which DFT may not use (34 atoms): 18 s on 4 vCPUs (AMD EPYC).", "Our DFT code, r²SCAN+D3 single point, 2 runs (34 atoms): 16 s (25 k-points, spin-polarised) and 28 s (98 k-points) on 16 vCPUs (AMD EPYC).", "Our DFT code, r²SCAN+D3 relaxation (34 atoms, 25 k-points, 9 steps): 33 s on 16 vCPUs (Intel Xeon).", "Our DFT code, r²SCAN+D3 single point with band energies, 3 runs (34 atoms, 25 k-points): from 11 s (bands at 31 k-points) to 38 s (bands at 48 k-points) on 16 vCPUs, summing to 61 s.", "s-dftd3, D3 dispersion energies at several volumes (34 atoms): 2 s on 4 vCPUs (AMD EPYC).", "Together these used 38 vCPU-minutes."]}}